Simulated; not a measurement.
{"formula": "Na2Sc2NpS6", "space_group": "C2/m", "property": "effective masses", "method": {"name": "r²SCAN without spin–orbit coupling or phonons, as the bare bands' conductivity masses, averaged over each edge's carriers at 300 K", "program": "The DFT code and BoltzTraP2 26.3.1"}, "notes": ["A carrier's mass is the harmonic mean over directions.", "The distance to the next band is the least at one k-point, among the states within 0.1 eV of the edge.", "The moments are held in their order, which a real crystal may have lost at 300 K. Another order, even of nearly the same energy, can halve or double a heavy mass.", "Values are capped at 50 mₑ. A heavier mass is only rough, and the interpolation's noise can make it far too light.", "In reality an actinide's 5f bands are much changed by spin–orbit coupling and by correlation, which are left out, so the figures for any edge that is made of them are only a rough guide.", "The remaining notes are on the crystal's structure and ground state.", "A partly filled 5f shell has several states in r²SCAN, and a calculation can end in one that is up to 0.1 eV per atom above the lowest, with another gap and another ranking of the magnetic orders.", "The ground state's moments on neptunium are the spins alone, without the orbital moments that spin–orbit coupling brings. The real moments on neptunium, and their order, may be quite different, or they may vanish.", "r²SCAN puts the filled 5f levels of neptunium too high and the empty ones too low, so the real gap may be much wider than r²SCAN's.", "With spin–orbit coupling a gap in r²SCAN is usually too narrow, so it needn't be nearer the real one than the gap without.", "r²SCAN can choose the wrong magnetic order, or give one to a crystal that really has none."], "caution": "Some of these results are doubtful; see the notes after them.", "values": {"electron_mass_mₑ": 3.5, "electron_masses_by_direction_mₑ": {"along b": 1.7, "along a": 4.0, "normal to the ab plane": "over 50"}, "electron_density_of_states_mass_mₑ": 6.1, "effective_density_of_conduction_states_at_300_K_per_cm3": 3.8e+20, "distance_to_the_next_conduction_band_of_its_spin_eV": 0.03, "hole_mass_mₑ": 9.1, "hole_masses_by_direction_mₑ": {"along a": 3.9, "along b": 14, "normal to the ab plane": "over 50"}, "hole_density_of_states_mass_mₑ": 9.6, "effective_density_of_valence_states_at_300_K_per_cm3": 7.5e+20, "distance_to_the_next_valence_band_of_its_spin_eV": 0.0}, "structure": {"cell": {"a": 6.606, "b": 11.509, "c": 7.016, "beta": 108.36}, "sites": [["Na", "4g", 0, 0.1667, 0], ["Sc", "4h", 0, 0.3335, 0.5], ["Np", "2c", 0, 0, 0.5], ["S", "4i", 0.2692, 0, 0.2838], ["S", "8j", 0.2408, 0.1727, 0.7152]], "relaxed_in": "r²SCAN", "starting_structure": "a calculated one from the Alexandria database"}, "ground_state": {"method": "r²SCAN", "program": "dft", "energy_above_hull_meV_per_atom": 19, "magnetic_order": "antiferromagnetic"}, "notes_on_the_results": {"notes": ["Electrons: 1.68 mₑ along b, 3.97 along a and over 660 normal to the ab plane, with a harmonic mean of 3.54. Their density-of-states mass, with all bands and valleys, is 6.11 mₑ. At the edge's own wavevector, the next band of its spin lies 0.14 eV higher. Among the states within 0.1 eV of the edge, that vertical distance falls to about 0.03 eV.", "Holes: 3.94 mₑ along a, 13.7 along b and 210 normal to the ab plane, with a harmonic mean of 9.06. Their density-of-states mass, with all bands and valleys, is 9.64 mₑ. At the edge's own wavevector, the next band of its spin lies 0.15 eV lower. Among the states within 0.1 eV of the edge, that vertical distance falls to zero.", "The gap of these bands, 1.44 eV, is well under HSE06's, 2.91, so their edges may be other states than the real ones, or have other shapes.", "The magnetic cell is twice as large as the crystal's primitive cell. That folds the bands, so the next band can be the same one, brought from another wavevector."], "on_the_method": {"known_error": "We have no test on magnets or on bands as narrow as its electrons' and holes', whose masses depend strongly on the functional, and whose real carriers often hop as small polarons."}}, "run_times": {"this_property": ["r²SCAN single point with band energies, 6 runs (22 atoms, 96 k-points, spin-polarised): from 85 s (bands at 1 k-point) to 4.5 min (bands at 320 k-points) on 16 vCPUs (Intel Xeon), summing to 19 min.", "BoltzTraP2, band interpolation and Boltzmann transport (22 atoms, 14 bands, 541 irreducible k-points): 5 s on 4 vCPUs (AMD EPYC).", "Together these used 5.0 vCPU-hours."]}}